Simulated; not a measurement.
{"formula": "Ba3SrSn2", "space_group": "Ibam", "property": "refractive index and optical absorption", "method": {"name": "r²SCAN with spin–orbit coupling, by independent particles, with the shift that would give HSE06's gap without the coupling, and without excitons, local fields or phonons", "program": "dft"}, "notes": ["Optical spectrum by independent particles, in the DFT code with r²SCAN and spin–orbit coupling, on the structure that r²SCAN relaxed, without excitons, local fields or phonons. Each transition is smeared by 0.1 eV, which limits how well an onset is placed.", "The remaining notes are on the crystal's structure and ground state.", "The ground state's two gaps alone don't show whether spin–orbit coupling has inverted the bands."], "caution": "Some of these results are doubtful; see the notes after them.", "values": {"refractive_index_at_589_nm": null, "onset_of_direct_absorption_at_1_per_μm_eV": null}, "structure": {"cell": {"a": 7.853, "b": 17.577, "c": 7.721}, "sites": [["Ba", "4a", 0, 0, 0.25], ["Ba", "8j", 0.2313, 0.3152, 0], ["Sr", "4b", 0.5, 0, 0.25], ["Sn", "8j", 0.2376, 0.6201, 0]], "relaxed_in": "r²SCAN", "starting_structure": "a calculated one from the Alexandria database"}, "ground_state": {"method": "r²SCAN", "program": "dft", "energy_above_hull_meV_per_atom": 66, "magnetic_order": "none"}, "notes_on_the_results": {"notes": ["Since the unshifted direct gap with the coupling is so narrow, none of the figures in these notes is given as a value.", "Every transition is moved up by 0.14 eV, which without the coupling would make the least direct gap 0.37 eV, as in HSE06. The coupling narrows r²SCAN's least direct gap by 0.08 eV, to 0.14 eV, which the shift makes 0.29 eV. It narrows r²SCAN's band gap by 0.08 eV, and the same change turns the 0.37 eV in HSE06 into 0.29 eV.", "Averaged over polarisations, absorption reaches 1 per μm (10⁴ cm⁻¹) at 0.31 eV, which is 0.02 eV above the band gap of 0.29 eV, and 10 per μm at 1.33 eV. At 589 nm (2.10 eV) it is 62 per μm.", "Some polarisation reaches 1 per μm at 0.29 eV, and at 0.88 eV all of them do, a spread of 0.59 eV. By axis, it is first reached at 0.29 eV along a, 0.88 eV along b and 0.29 eV along c.", "Up to 7 eV, the mean ε₂, smoothed by 0.1 eV, has a peak of 22 at 1.9 eV.", "With the ions held, the mean permittivity is 16.33 in the static limit, for a long-wave index of 4.04 and a birefringence of 0.224. At 589 nm the mean refractive index is 3.32 (3.62 along a, 3.18 along b and 3.48 along c), with a birefringence of 0.442. That photon's energy lies above the direct gap, so the index there is the real part of a complex one, and can change fast with the wavelength. The mean index doesn't rise from 656 nm to 486, where it is 4.32 and 2.75, so it has no Abbe number.", "Sunlight (AM1.5G) offers 69.0 mA/cm² above the band gap of 0.29 eV, of which a film 500 nm thick on a mirror, with no reflection at its front, absorbs 66.8. With only the radiative loss of a perfect absorber with that gap, the film's efficiency would be 4.4%.", "Without the coupling, by the same functional and shift, absorption would reach 1 per μm at 0.38 eV, which is 0.01 eV above its band gap of 0.37 eV; the spread between polarisations would be 0.54 eV; at 589 nm the absorption would be 65 per μm and the index 3.33; the film's efficiency would be 8.1%.", "With the coupling the unshifted direct gap is under 0.15 eV. In this sum one k-point at so narrow a gap stands for its whole cell of the mesh, or is missed, so the absorption near the edge and the permittivity can be out several times over.", "The remaining notes are on the crystal's structure and ground state.", "In r²SCAN, a gap as narrow as this crystal's is often half the real one, or less."], "on_the_method": {"known_error": "Our tests don't cover a spectrum that fails its checks."}}, "run_times": {"this_property": ["r²SCAN single point, 2 runs (12 atoms): 9 s (16 k-points) and 19 s (75 k-points) on 4 vCPUs (AMD EPYC).", "HSE06 single point with band energies, 3 runs (12 atoms, 32 k-points): from 27 s to 32 s (both of those: bands at 4 k-points) on 32 vCPUs (AMD EPYC), summing to 88 s.", "r²SCAN+SOC single point with band energies (12 atoms, 32 k-points, with a search for the band edges over many further k-points): 30 s on 16 vCPUs (AMD EPYC).", "r²SCAN+SOC ground state and band symmetries (12 atoms, 4×4×4 k-mesh): 1.7 min on 16 vCPUs (AMD EPYC).", "r²SCAN+SOC single point with independent-particle optics (12 atoms, 135 k-points, 1,080-point k-mesh for the optics, 392 bands): 18 min on 16 vCPUs (AMD EPYC).", "r²SCAN single point with independent-particle optics (12 atoms, 135 k-points, 1,080-point k-mesh for the optics, 196 bands): 86 s on 16 vCPUs (AMD EPYC).", "r²SCAN single point with independent-particle optics (12 atoms, 64 k-points, 196 bands, k·p interpolation between the k-points): 1.8 min on 4 vCPUs (AMD EPYC).", "Together these used 6.8 vCPU-hours."]}}